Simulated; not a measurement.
{"formula": "CaHf4Ir5", "space_group": "P4/mmm", "property": "Bader charges", "method": {"name": "r²SCAN, with Bader's analysis of the density", "program": "our DFT code", "known_error": "In our tests on over 100 crystals, our DFT code's and VASP's mean charges of an element differed by 0.01 e in the median, and by about 0.3 e at most, in perchlorates, where our DFT code's match a calculation with all the electrons."}, "notes": ["A Bader charge is not an oxidation state: in a salt it's usually smaller, and in an alloy it also counts how the atoms share the space.", "Our own script averages the atoms' charges, and gives any maximum of the density on a bond between two like atoms of a non-metal or metalloid to those atoms.", "Electrons between the atoms, as in an electride, count as an atom's unless the density has a maximum there.", "The values leave out spin–orbit coupling."], "structure": {"cell": {"a": 3.248, "c": 17.204}, "sites": [["Ca", "1a", 0, 0, 0], ["Hf", "2g", 0, 0, 0.2093], ["Hf", "2g", 0, 0, 0.4044], ["Ir", "1d", 0.5, 0.5, 0.5], ["Ir", "2h", 0.5, 0.5, 0.1264], ["Ir", "2h", 0.5, 0.5, 0.313]], "relaxed_in": "r²SCAN", "starting_structure": "a calculated one from the Alexandria database"}, "values": {"mean_charges_e": {"Ca": 1.35, "Hf": 1.8, "Ir": -1.71}, "mean_basin_volumes_Å3": {"Ca": 13.2, "Hf": 12.1, "Ir": 24.0}}, "ground_state": {"method": "r²SCAN", "program": "our DFT code", "energy_above_hull_meV_per_atom": 45, "magnetic_order": "none"}, "run_times": {"this_property": ["Our DFT code, r²SCAN single point with Bader charges (10 atoms, 484 k-points): 51 s on 4 vCPUs (Intel Xeon)."]}}